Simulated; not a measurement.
{"series": "Ions by the loss of Me from GaMe₃₋ₙClₙ, in the gas", "what_changes": "the number of Me ligands that Cl replaces, n", "about": "These values are gathered from the members' own records, and the series may have further members that aren't given here. A pair of members is compared in the methods that have both. The methods disagree on it if two put it in opposite orders, each by more than any stated margin, and it's otherwise too close to tell if one is within that margin. Signs are counted likewise. A percentage is null where the mean size is within the margin. Agreement between methods doesn't show that they're right.", "quantities": [{"quantity": "the threshold at 0 K of dissociative attachment, with the electron on what is lost, in eV", "methods_and_checks": ["A threshold is the least energy that an electron has to bring for the parts at rest, with no barrier or resonance calculated, and a negative one means that the step gives out energy. Single points in PySCF, in a triple-zeta basis with diffuse functions (quadruple zeta for CCSD(T)), on ωB97X-D3(BJ) structures, with a shared spin–orbit shift and, unless the value is vertical, zero-point energy. A member may never have been made. Each ion has the lowest form that any start reached. Other isomers weren't searched for, and may lie lower. Thresholds of attachment aren't checked against measurements."], "members": [{"member": "e⁻ + GaMe3 → GaMe2 + CH3⁻", "ωB97M-V": 3.18, "PBE0-D3(BJ)": 3.2, "r²SCAN-D4": 3.11, "B2GP-PLYP-D3(BJ)": 3.22, "CCSD(T)": 3.21}, {"member": "e⁻ + GaMe2Cl → GaMeCl + CH3⁻", "ωB97M-V": 3.15, "PBE0-D3(BJ)": 3.17, "r²SCAN-D4": 3.07, "B2GP-PLYP-D3(BJ)": 3.2, "CCSD(T)": 3.18}, {"member": "e⁻ + GaMeCl2 → GaCl2 + CH3⁻", "ωB97M-V": 3.16, "PBE0-D3(BJ)": 3.19, "r²SCAN-D4": 3.1, "B2GP-PLYP-D3(BJ)": 3.22, "CCSD(T)": 3.21}], "agreement": {"margin": 0.05, "all methods": {"on_each_member's_sign": {"agree": 3, "disagree": 0}, "on_each_pair's_order": {"agree": 0, "disagree": 0, "too_close_to_tell": 3}}, "PBE0-D3(BJ) against ωB97M-V": {"on_each_member's_sign": {"agree": 3, "disagree": 0}, "on_each_pair's_order": {"agree": 0, "disagree": 0, "too_close_to_tell": 3}, "mean_difference": 0.0233, "mean_absolute_difference_as_percent_of_the_mean_size": 0.7, "mean_absolute_difference_in_changes_between_members_as_percent_of_their_mean_size": null}, "r²SCAN-D4 against ωB97M-V": {"on_each_member's_sign": {"agree": 3, "disagree": 0}, "on_each_pair's_order": {"agree": 0, "disagree": 0, "too_close_to_tell": 3}, "mean_difference": -0.07, "mean_absolute_difference_as_percent_of_the_mean_size": 2.2, "mean_absolute_difference_in_changes_between_members_as_percent_of_their_mean_size": null}, "B2GP-PLYP-D3(BJ) against ωB97M-V": {"on_each_member's_sign": {"agree": 3, "disagree": 0}, "on_each_pair's_order": {"agree": 0, "disagree": 0, "too_close_to_tell": 3}, "mean_difference": 0.05, "mean_absolute_difference_as_percent_of_the_mean_size": 1.6, "mean_absolute_difference_in_changes_between_members_as_percent_of_their_mean_size": null}, "CCSD(T) against ωB97M-V": {"on_each_member's_sign": {"agree": 3, "disagree": 0}, "on_each_pair's_order": {"agree": 0, "disagree": 0, "too_close_to_tell": 3}, "mean_difference": 0.0367, "mean_absolute_difference_as_percent_of_the_mean_size": 1.2, "mean_absolute_difference_in_changes_between_members_as_percent_of_their_mean_size": null}}}, {"quantity": "the threshold at 0 K of dissociative ionisation, in eV", "methods_and_checks": ["A threshold is the least energy that an electron has to bring for the parts at rest, with no barrier or resonance calculated, and a negative one means that the step gives out energy. Single points in PySCF, in a triple-zeta basis with diffuse functions (quadruple zeta for CCSD(T)), on ωB97X-D3(BJ) structures, with a shared spin–orbit shift and, unless the value is vertical, zero-point energy. A member may never have been made. Each ion has the lowest form that any start reached. Other isomers weren't searched for, and may lie lower. The check that follows covers only the members that are marked as within it. On 16 measured thresholds of dissociative ionisation (of halomethanes, three hydrides and three carbonyls), ωB97M-V is off by a mean of 0.25 eV (2.1%), which passes the limit of 3% that was set beforehand, as do its trends."], "members": [{"member": "e⁻ + GaMe3 → GaMe2⁺ + CH3 + 2 e⁻", "ωB97M-V": 9.12, "PBE0-D3(BJ)": 9.04, "r²SCAN-D4": 8.98, "B2GP-PLYP-D3(BJ)": 9.05, "CCSD(T)": 9.22}, {"member": "e⁻ + GaMe2Cl → GaMeCl⁺ + CH3 + 2 e⁻", "ωB97M-V": 10.16, "PBE0-D3(BJ)": 10.09, "r²SCAN-D4": 10.03, "B2GP-PLYP-D3(BJ)": 10.09, "CCSD(T)": 10.23}, {"member": "e⁻ + GaMeCl2 → GaCl2⁺ + CH3 + 2 e⁻", "ωB97M-V": 11.34, "PBE0-D3(BJ)": 11.29, "r²SCAN-D4": 11.24, "B2GP-PLYP-D3(BJ)": 11.28, "CCSD(T)": 11.38}], "agreement": {"margin": 0.05, "all methods": {"on_each_member's_sign": {"agree": 3, "disagree": 0}, "on_each_pair's_order": {"agree": 3, "disagree": 0}}, "PBE0-D3(BJ) against ωB97M-V": {"on_each_member's_sign": {"agree": 3, "disagree": 0}, "on_each_pair's_order": {"agree": 3, "disagree": 0}, "mean_difference": -0.0667, "mean_absolute_difference_as_percent_of_the_mean_size": 0.7, "mean_absolute_difference_in_changes_between_members_as_percent_of_their_mean_size": 1.4}, "r²SCAN-D4 against ωB97M-V": {"on_each_member's_sign": {"agree": 3, "disagree": 0}, "on_each_pair's_order": {"agree": 3, "disagree": 0}, "mean_difference": -0.123, "mean_absolute_difference_as_percent_of_the_mean_size": 1.2, "mean_absolute_difference_in_changes_between_members_as_percent_of_their_mean_size": 1.8}, "B2GP-PLYP-D3(BJ) against ωB97M-V": {"on_each_member's_sign": {"agree": 3, "disagree": 0}, "on_each_pair's_order": {"agree": 3, "disagree": 0}, "mean_difference": -0.0667, "mean_absolute_difference_as_percent_of_the_mean_size": 0.7, "mean_absolute_difference_in_changes_between_members_as_percent_of_their_mean_size": 0.5}, "CCSD(T) against ωB97M-V": {"on_each_member's_sign": {"agree": 3, "disagree": 0}, "on_each_pair's_order": {"agree": 3, "disagree": 0}, "mean_difference": 0.07, "mean_absolute_difference_as_percent_of_the_mean_size": 0.7, "mean_absolute_difference_in_changes_between_members_as_percent_of_their_mean_size": 2.7}}}, {"quantity": "the threshold at 0 K of dissociative attachment, with the electron on what remains, in eV", "methods_and_checks": ["A threshold is the least energy that an electron has to bring for the parts at rest, with no barrier or resonance calculated, and a negative one means that the step gives out energy. Single points in PySCF, in a triple-zeta basis with diffuse functions (quadruple zeta for CCSD(T)), on ωB97X-D3(BJ) structures, with a shared spin–orbit shift and, unless the value is vertical, zero-point energy. A member may never have been made. Each ion has the lowest form that any start reached. Other isomers weren't searched for, and may lie lower. Thresholds of attachment aren't checked against measurements."], "members": [{"member": "e⁻ + GaMe3 → GaMe2⁻ + CH3", "ωB97M-V": 2.25, "PBE0-D3(BJ)": 2.24, "r²SCAN-D4": 2.09, "B2GP-PLYP-D3(BJ)": 2.24, "CCSD(T)": 2.22}, {"member": "e⁻ + GaMe2Cl → GaMeCl⁻ + CH3", "ωB97M-V": 1.29, "PBE0-D3(BJ)": 1.32, "r²SCAN-D4": 1.19, "B2GP-PLYP-D3(BJ)": 1.32, "CCSD(T)": 1.31}, {"member": "e⁻ + GaMeCl2 → GaCl2⁻ + CH3", "ωB97M-V": 0.1, "PBE0-D3(BJ)": 0.14, "r²SCAN-D4": 0.02, "B2GP-PLYP-D3(BJ)": 0.14, "CCSD(T)": 0.16}], "agreement": {"margin": 0.05, "all methods": {"on_each_member's_sign": {"agree": 2, "disagree": 0, "too_close_to_tell": 1}, "on_each_pair's_order": {"agree": 3, "disagree": 0}}, "PBE0-D3(BJ) against ωB97M-V": {"on_each_member's_sign": {"agree": 3, "disagree": 0}, "on_each_pair's_order": {"agree": 3, "disagree": 0}, "mean_difference": 0.02, "mean_absolute_difference_as_percent_of_the_mean_size": 2.2, "mean_absolute_difference_in_changes_between_members_as_percent_of_their_mean_size": 2.3}, "r²SCAN-D4 against ωB97M-V": {"on_each_member's_sign": {"agree": 2, "disagree": 0, "too_close_to_tell": 1}, "on_each_pair's_order": {"agree": 3, "disagree": 0}, "mean_difference": -0.113, "mean_absolute_difference_as_percent_of_the_mean_size": 9.3, "mean_absolute_difference_in_changes_between_members_as_percent_of_their_mean_size": 3.7}, "B2GP-PLYP-D3(BJ) against ωB97M-V": {"on_each_member's_sign": {"agree": 3, "disagree": 0}, "on_each_pair's_order": {"agree": 3, "disagree": 0}, "mean_difference": 0.02, "mean_absolute_difference_as_percent_of_the_mean_size": 2.2, "mean_absolute_difference_in_changes_between_members_as_percent_of_their_mean_size": 2.3}, "CCSD(T) against ωB97M-V": {"on_each_member's_sign": {"agree": 3, "disagree": 0}, "on_each_pair's_order": {"agree": 3, "disagree": 0}, "mean_difference": 0.0167, "mean_absolute_difference_as_percent_of_the_mean_size": 3.0, "mean_absolute_difference_in_changes_between_members_as_percent_of_their_mean_size": 4.2}}}]}